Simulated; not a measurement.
{"formula": "MgZr2Ni", "space_group": "P4mm", "property": "plasma frequency and Fermi velocity", "method": {"name": "r²SCAN", "program": "The DFT code and BoltzTraP2 26.3.1", "known_error": "In our tests on 28 metals, its plasma frequencies missed the measured ones by 13% in the median and were mostly too high, most of all in the magnets Fe and FeSn, at 1.7 and 2.6 times the measured."}, "notes": ["BoltzTraP2 interpolated the bands from 252 irreducible k-points. The sums over the Fermi surface are at 300 K, without spin–orbit coupling. The plasma frequency is Drude's, unscreened. All electrons are taken to have one mean free path λ, which isn't calculated. Correlations that make electrons heavier are left out."], "values": {"plasma_frequency_eV": 4.05, "rms_fermi_velocity_1e5_m_per_s": 4.21, "resistivity_times_mean_free_path_1e-16_ohm_m2": 13.7, "lowest_plasma_frequency_eV": 3.66, "highest_plasma_frequency_eV": 4.24, "resistivity_times_mean_free_path_along_best_axis_1e-16_ohm_m2": 12.6, "resistivity_times_mean_free_path_along_worst_axis_1e-16_ohm_m2": 16.5}, "structure": {"cell": {"a": 3.2, "c": 7.51}, "sites": [["Mg", "1a", 0, 0, 0], ["Zr", "1a", 0, 0, 0.4045], ["Zr", "1b", 0.5, 0.5, 0.6918], ["Ni", "1b", 0.5, 0.5, 0.2114]], "relaxed_in": "r²SCAN", "starting_structure": "a calculated one from the Alexandria database"}, "ground_state": {"method": "r²SCAN", "program": "dft", "energy_above_hull_meV_per_atom": 100, "magnetic_order": "none"}, "notes_on_the_results": {"notes": ["The plasma frequency is 4.24 eV in the ab plane and 3.66 along c, with a root mean square of 4.05. On their own k-mesh, these sums have 0.68 states per eV and atom at the Fermi level.", "The resistivity times λ is 12.6 × 10⁻¹⁶ Ω m² in the ab plane and 16.5 along c, with a harmonic mean of 13.7."]}, "run_times": {"this_property": ["r²SCAN single point with band energies, 3 runs (4 atoms, 576 k-points): from 9 s (bands at 105 k-points) to 16 s (bands at 320 k-points) on 4 vCPUs (AMD EPYC), summing to 40 s.", "BoltzTraP2, band interpolation and Boltzmann transport, 2 runs (4 atoms, 4 bands): 5 s (105 irreducible k-points) and 5 s (252 irreducible k-points) on 4 vCPUs (AMD EPYC).", "Together these used 3.3 vCPU-minutes."]}}